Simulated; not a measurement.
{"material": "amorphous Al₂Zr₂O₇ on monolayer MoTe₂", "family": "amorphous insulators on monolayer channels", "design": {"channel": "MoTe2", "host": "Zr", "guest": "Al", "share": 0.5, "nitrogen": 0}, "what": "one periodic stack of amorphous Al₂Zr₂O₇ and monolayer MoTe₂, with two interfaces", "formula": "Al28Mo12Zr28H8O102Te24", "method": "A stack is periodic, with one perfect trigonal prismatic sheet of 12 formula units between the two faces of a film of the insulator. The film was melted and quenched alone by the learned potential PET-MAD, with every mass set to 25 u, and four hydrogens on each face, which extra anions balance (two H₂O in an oxide). Restraints kept it within 21 Å, the anions apart, and each hydrogen on an anion near its face. That potential, with D3's dispersion, laid the sheet on the film and set the stack's height. Then r²SCAN+rVV10 relaxed its atoms for up to about eight steps at Γ, and r²SCAN at one other k-point lined up the sheet and the film's middle by the potentials at their atoms. The insulator's edges are medians over 6 cells of the glass alone, which PET-MAD quenched and r²SCAN relaxed. They are from PBE0 with 1/ε∞ of exact exchange, in one snapshot of PET-MAD's zero-point and 300 K vibrations. The sheet is cut from the 2H crystal, as r²SCAN+rVV10 relaxes that. Its edges are the free sheet's in HSE06, each moved as spin–orbit coupling moves r²SCAN's. The code is our DFT code, but for the crystal, the spin–orbit shifts and the glass's ε∞, which are VASP's.", "check_against_measurements": {"summary": "This method failed its check, against 20 barriers for holes by photoemission on MoS₂ and WS₂ of one or more layers. A change of insulator was 1.31 eV off (root mean square), where 0.5 was allowed and predicting no change gives 1.28. The values were 1.0 eV off, and the worst, one each of TiO₂ and ZnO, 2.5 eV. Three changes of channel on silica were 0.95 eV off, against 0.57. Six conduction edges by internal photoemission were from 0.4 eV too low to 1.4 eV too high. These figures are from before hydrogen was tethered to the anions in the melt. The channel's gap, which the barrier for electrons subtracts, is unchecked, as are the density, the permittivity and the bonds.", "properties": {}}, "caveats": ["The barriers rest on the dipoles of the film's faces, which the potential and the assumed amount of hydrogen set, and the standard errors leave that out. The potential feels no long-range field, and nothing keeps a film unpolarised. So a stack's barriers are for the film's middle, between faces whose own can differ by 2 eV. An insulator that is grown on a sheet may meet it quite differently, and its screening of the sheet's gap isn't included.", "A stack has a gap if r²SCAN gives it over 0.3 eV at its one k-point. The others are averaged in, and the mean is unsound if they are the majority.", "By our own rule, a cell is partly crystallised if its cations' strongest Bragg peak is over half a perfect crystal's. Glassy ones have 0.15 to 0.4 of it, and some lie between.", "The hybrid's gaps of these glasses can miss those of real films by about 2 eV either way. Silica's is 9.9 eV against a measured 8.9 (Afanas'ev and Stesmans, 2000).", "The quick quench leaves defects in some films, such as molecules of water, or silicon with under four anions."], "this_stack": {"electron_barrier_ev": 1.577, "hole_barrier_ev": 3.382, "r2scan_gap_at_one_k_point_ev": 1.517}, "mean_of_all_stacks": {"electron_barrier_ev": 1.435, "hole_barrier_ev": 3.525, "percent_with_a_gap": 100.0}, "partly_crystallised": false, "strongest_bragg_peak_of_the_cations": 0.144, "closest_pair_across_without_hydrogen": {"atoms": "Te–O", "angstrom": 3.04}, "hydrogens_on_no_anion": 0, "quench_ps": 14.4, "structure_from_learned_potential": {"lattice_angstrom": [[12.271, 0.0, 0.0], [-6.135, 10.627, 0.0], [0.0, 0.0, 24.151]], "sites_fractional": [["Mo", 0.1779, 0.6662, 0.0839], ["Te", 0.8447, 0.3339, 0.0079], ["Te", 0.8454, 0.3351, 0.1564], ["Mo", 0.3448, 0.0003, 0.0838], ["Te", 0.0133, 0.6694, 0.0088], ["Te", 0.0114, 0.6671, 0.158], ["Mo", 0.1803, 0.1681, 0.0844], ["Te", 0.8463, 0.8353, 0.009], ["Te", 0.8445, 0.8337, 0.157], ["Mo", 0.3458, 0.5014, 0.0828], ["Te", 0.0138, 0.1674, 0.0096], ["Te", 0.0127, 0.1686, 0.1577], ["Mo", 0.5146, 0.8343, 0.0834], ["Te", 0.1785, 0.5008, 0.0085], ["Te", 0.1785, 0.4998, 0.1578], ["Mo", 0.5121, 0.3346, 0.0825], ["Te", 0.1808, 0.0022, 0.0098], ["Te", 0.1789, 0.0006, 0.1592], ["Mo", 0.678, 0.6683, 0.0817], ["Te", 0.3451, 0.3335, 0.0086], ["Te", 0.3468, 0.3353, 0.1581], ["Mo", 0.8455, 0.0017, 0.0833], ["Te", 0.5122, 0.6682, 0.0071], ["Te", 0.5122, 0.6667, 0.1576], ["Mo", 0.6781, 0.1672, 0.0823], ["Te", 0.3472, 0.8333, 0.0113], ["Te", 0.3458, 0.8331, 0.158], ["Mo", 0.8457, 0.5022, 0.0823], ["Te", 0.5106, 0.1665, 0.0084], ["Te", 0.5106, 0.1663, 0.1561], ["Mo", 0.0131, 0.835, 0.0838], ["Te", 0.6786, 0.5006, 0.0075], ["Te", 0.6794, 0.5038, 0.1556], ["Mo", 0.0125, 0.3348, 0.0829], ["Te", 0.6794, 0.0014, 0.0077], ["Te", 0.6793, 0.0022, 0.1574], ["O", 0.1554, 0.1082, 0.6267], ["O", 0.0156, 0.9038, 0.8999], ["Al", 0.5612, 0.6494, 0.6307], ["O", 0.2685, 0.868, 0.8848], ["O", 0.4744, 0.6756, 0.5747], ["Zr", 0.9332, 0.2686, 0.5258], ["O", 0.2632, 0.3668, 0.6165], ["Al", 0.1842, 0.4974, 0.3276], ["O", 0.6141, 0.285, 0.3603], ["O", 0.4755, 0.233, 0.4545], ["O", 0.3752, 0.1699, 0.808], ["O", 0.5085, 0.8923, 0.5313], ["O", 0.2625, 0.9165, 0.3483], ["Al", 0.0937, 0.9646, 0.5315], ["Al", 0.8487, 0.1075, 0.7622], ["Zr", 0.7093, 0.9615, 0.534], ["Zr", 0.146, 0.1293, 0.3569], ["O", 0.5242, 0.6062, 0.8366], ["Zr", 0.352, 0.831, 0.8139], ["O", 0.6276, 0.4418, 0.8654], ["O", 0.3774, 0.6954, 0.8671], ["Zr", 0.6171, 0.2437, 0.5064], ["O", 0.0, 0.3464, 0.4494], ["O", 0.0369, 0.9902, 0.47], ["O", 0.5283, 0.9259, 0.8666], ["O", 0.4953, 0.5668, 0.4217], ["Al", 0.5319, 0.2993, 0.304], ["O", 0.3279, 0.8222, 0.7185], ["O", 0.479, 0.0259, 0.7818], ["Al", 0.0381, 0.6206, 0.3461], ["O", 0.8022, 0.3463, 0.5438], ["O", 0.4811, 0.4129, 0.3069], ["Zr", 0.4301, 0.0923, 0.3846], ["O", 0.1199, 0.4242, 0.8581], ["O", 0.9327, 0.2728, 0.7545], ["Zr", 0.5772, 0.7456, 0.3862], ["Al", 0.1216, 0.2265, 0.6088], ["O", 0.3503, 0.3767, 0.8488], ["O", 0.2326, 0.523, 0.3994], ["O", 0.1427, 0.1261, 0.8525], ["O", 0.7924, 0.2133, 0.3807], ["O", 0.7278, 0.3945, 0.4524], ["O", 0.5276, 0.1823, 0.5811], ["O", 0.5238, 0.9066, 0.6411], ["O", 0.6947, 0.6624, 0.5885], ["Zr", 0.3225, 0.0988, 0.619], ["Al", 0.5185, 0.4599, 0.8287], ["O", 0.6393, 0.7573, 0.6827], ["O", 0.0288, 0.9342, 0.3638], ["Al", 0.4405, 0.7957, 0.5916], ["Al", 0.3145, 0.3649, 0.3085], ["O", 0.415, 0.2397, 0.6741], ["Zr", 0.5701, 0.786, 0.8432], ["O", 0.9197, 0.9022, 0.6911], ["O", 0.75, 0.1356, 0.5731], ["O", 0.0412, 0.2058, 0.5497], ["O", 0.0874, 0.4516, 0.5515], ["O", 0.4945, 0.3992, 0.7586], ["O", 0.6054, 0.1146, 0.4559], ["O", 0.2273, 0.2396, 0.7438], ["Al", 0.9608, 0.2689, 0.3824], ["O", 0.7266, 0.5773, 0.4088], ["O", 0.0332, 0.3721, 0.3293], ["Zr", 0.8829, 0.9722, 0.4333], ["O", 0.7758, 0.9304, 0.5991], ["Zr", 0.7053, 0.2389, 0.6235], ["Zr", 0.5651, 0.4438, 0.4507], ["O", 0.7762, 0.8426, 0.4977], ["Zr", 0.3284, 0.7982, 0.3607], ["Al", 0.8237, 0.7564, 0.5448], ["O", 0.6432, 0.6487, 0.3177], ["O", 0.3042, 0.4952, 0.29], ["O", 0.7525, 0.4537, 0.6194], ["O", 0.9879, 0.1385, 0.3833], ["Al", 0.8624, 0.572, 0.4491], ["Al", 0.8789, 0.5165, 0.5531], ["Zr", 0.3831, 0.4068, 0.6961], ["Zr", 0.136, 0.5411, 0.4678], ["O", 0.1476, 0.7017, 0.4058], ["Zr", 0.0862, 0.8192, 0.8546], ["O", 0.9619, 0.6881, 0.3104], ["O", 0.2572, 0.1066, 0.5373], ["O", 0.8743, 0.3441, 0.6598], ["Zr", 0.2747, 0.5227, 0.58], ["O", 0.032, 0.2104, 0.669], ["Zr", 0.0909, 0.0777, 0.7072], ["Al", 0.0024, 0.3336, 0.6892], ["Zr", 0.3023, 0.519, 0.8354], ["O", 0.3912, 0.1645, 0.3198], ["O", 0.9956, 0.6113, 0.6034], ["Al", 0.3225, 0.4546, 0.4332], ["Zr", 0.0308, 0.5107, 0.8266], ["O", 0.8219, 0.6121, 0.5193], ["O", 0.5285, 0.4856, 0.6406], ["Zr", 0.4911, 0.2152, 0.7473], ["Al", 0.9266, 0.7776, 0.7252], ["O", 0.3673, 0.3553, 0.4725], ["O", 0.812, 0.6239, 0.7106], ["O", 0.2649, 0.327, 0.3794], ["O", 0.0498, 0.7454, 0.7013], ["Al", 0.6445, 0.4996, 0.5935], ["O", 0.846, 0.0934, 0.483], ["O", 0.6122, 0.1939, 0.8837], ["O", 0.4617, 0.739, 0.3212], ["O", 0.7771, 0.8361, 0.3761], ["O", 0.2031, 0.8615, 0.79], ["O", 0.2138, 0.6294, 0.7899], ["Al", 0.6856, 0.3429, 0.8557], ["O", 0.3183, 0.4975, 0.7553], ["Al", 0.6558, 0.0603, 0.3993], ["O", 0.9279, 0.4758, 0.7542], ["O", 0.0194, 0.6411, 0.8678], ["Al", 0.3197, 0.1957, 0.4757], ["Zr", 0.1554, 0.756, 0.57], ["O", 0.2574, 0.7162, 0.5131], ["O", 0.2529, 0.0908, 0.4178], ["Zr", 0.9404, 0.9692, 0.845], ["O", 0.7519, 0.0081, 0.7091], ["Al", 0.3947, 0.8386, 0.4787], ["O", 0.9037, 0.4965, 0.382], ["O", 0.6728, 0.9331, 0.4198], ["O", 0.3942, 0.5777, 0.6639], ["O", 0.758, 0.8899, 0.8536], ["Zr", 0.5612, 0.9651, 0.7149], ["O", 0.2619, 0.9126, 0.6141], ["O", 0.2806, 0.6923, 0.6163], ["O", 0.6357, 0.3375, 0.2495], ["O", 0.9646, 0.0656, 0.7723], ["O", 0.9533, 0.7334, 0.424], ["O", 0.2011, 0.2122, 0.2859], ["O", 0.2826, 0.5067, 0.4973], ["O", 0.5017, 0.8099, 0.7711], ["Al", 0.2772, 0.2327, 0.8125], ["Zr", 0.9062, 0.5496, 0.6814], ["O", 0.9823, 0.5591, 0.4922], ["O", 0.429, 0.768, 0.4235], ["Al", 0.7743, 0.8944, 0.6689], ["Al", 0.5912, 0.0773, 0.8395], ["Al", 0.7656, 0.3463, 0.3876], ["O", 0.5974, 0.1466, 0.6903], ["O", 0.9673, 0.8414, 0.7947], ["O", 0.3443, 0.9265, 0.4405], ["O", 0.5866, 0.417, 0.5297], ["O", 0.1459, 0.8593, 0.5063], ["Zr", 0.8503, 0.7237, 0.3562], ["Zr", 0.286, 0.6284, 0.7077], ["Al", 0.8126, 0.3065, 0.779], ["O", 0.1793, 0.6383, 0.3128], ["O", 0.6686, 0.3089, 0.7792], ["Al", 0.2064, 0.864, 0.716], ["O", 0.9359, 0.1545, 0.8729], ["O", 0.974, 0.8546, 0.5725], ["O", 0.7303, 0.125, 0.7979], ["O", 0.5179, 0.9973, 0.3565], ["O", 0.848, 0.3727, 0.8486], ["O", 0.1282, 0.4867, 0.6807], ["Zr", 0.1393, 0.8792, 0.4192], ["O", 0.2195, 0.0118, 0.7023], ["H", 0.5447, 0.5071, 0.309], ["H", 0.6427, 0.6868, 0.2827], ["H", 0.6921, 0.3047, 0.2523], ["H", 0.4165, 0.6555, 0.3023], ["H", 0.2992, 0.8592, 0.9206], ["H", 0.8632, 0.1622, 0.8815], ["H", 0.0068, 0.241, 0.8687], ["H", 0.1702, 0.1098, 0.8874]]}, "structure_after_r2scan": {"lattice_angstrom": [[12.271, 0.0, 0.0], [-6.135, 10.627, 0.0], [0.0, 0.0, 24.151]], "sites_fractional": [["Mo", 0.203, 0.7221, 0.0876], ["Te", 0.8727, 0.3935, 0.0136], ["Te", 0.8728, 0.3943, 0.1595], ["Mo", 0.3702, 0.0618, 0.0868], ["Te", 0.0414, 0.7284, 0.0122], ["Te", 0.0397, 0.7273, 0.1624], ["Mo", 0.2036, 0.223, 0.0877], ["Te", 0.8728, 0.896, 0.0141], ["Te", 0.8729, 0.8933, 0.1604], ["Mo", 0.3721, 0.5628, 0.0871], ["Te", 0.0401, 0.2272, 0.0128], ["Te", 0.0405, 0.2277, 0.1631], ["Mo", 0.5454, 0.8942, 0.0876], ["Te", 0.2058, 0.5597, 0.0117], ["Te", 0.2061, 0.5595, 0.163], ["Mo", 0.5438, 0.3951, 0.0869], ["Te", 0.2061, 0.0609, 0.0116], ["Te", 0.2056, 0.059, 0.1633], ["Mo", 0.7036, 0.7247, 0.0861], ["Te", 0.3729, 0.3934, 0.014], ["Te", 0.3737, 0.3932, 0.1604], ["Mo", 0.8725, 0.0643, 0.0879], ["Te", 0.5396, 0.7272, 0.0114], ["Te", 0.5403, 0.7258, 0.162], ["Mo", 0.7022, 0.2229, 0.0867], ["Te", 0.3748, 0.893, 0.0164], ["Te", 0.3731, 0.8929, 0.1609], ["Mo", 0.873, 0.5645, 0.0865], ["Te", 0.5382, 0.227, 0.0118], ["Te", 0.5359, 0.224, 0.1605], ["Mo", 0.0433, 0.8948, 0.0868], ["Te", 0.7067, 0.5609, 0.0108], ["Te", 0.7075, 0.5635, 0.1615], ["Mo", 0.0433, 0.3942, 0.0873], ["Te", 0.7072, 0.0609, 0.0117], ["Te", 0.7064, 0.0614, 0.1631], ["O", 0.1487, 0.0933, 0.6245], ["O", 0.0169, 0.8927, 0.9019], ["Al", 0.553, 0.634, 0.6307], ["O", 0.2683, 0.8447, 0.887], ["O", 0.4699, 0.6654, 0.5749], ["Zr", 0.9233, 0.2553, 0.5259], ["O", 0.2525, 0.3508, 0.6152], ["Al", 0.1817, 0.4861, 0.3275], ["O", 0.6077, 0.2702, 0.3594], ["O", 0.4672, 0.2205, 0.4488], ["O", 0.3688, 0.1527, 0.8058], ["O", 0.497, 0.8812, 0.5317], ["O", 0.2569, 0.9045, 0.3418], ["Al", 0.0873, 0.9593, 0.5229], ["Al", 0.8437, 0.089, 0.7692], ["Zr", 0.6995, 0.9501, 0.5521], ["Zr", 0.1187, 0.1098, 0.3602], ["O", 0.5202, 0.5921, 0.8316], ["Zr", 0.3482, 0.8136, 0.8139], ["O", 0.624, 0.4298, 0.8618], ["O", 0.3756, 0.6792, 0.8644], ["Zr", 0.6055, 0.2293, 0.5018], ["O", 0.9911, 0.3323, 0.4496], ["O", 0.025, 0.9946, 0.4662], ["O", 0.5251, 0.9098, 0.8641], ["O", 0.4896, 0.5558, 0.4193], ["Al", 0.5411, 0.3012, 0.3019], ["O", 0.3224, 0.8087, 0.7165], ["O", 0.4731, 0.0086, 0.7804], ["Al", 0.034, 0.6041, 0.3441], ["O", 0.7914, 0.3296, 0.5424], ["O", 0.4731, 0.4004, 0.3152], ["Zr", 0.421, 0.0833, 0.3751], ["O", 0.1154, 0.4085, 0.8574], ["O", 0.9259, 0.2532, 0.7546], ["Zr", 0.5737, 0.7378, 0.3839], ["Al", 0.1115, 0.2096, 0.6069], ["O", 0.3468, 0.3618, 0.8459], ["O", 0.2289, 0.5161, 0.3997], ["O", 0.1387, 0.1125, 0.8527], ["O", 0.7857, 0.2069, 0.3779], ["O", 0.7231, 0.3817, 0.4511], ["O", 0.5189, 0.1677, 0.5775], ["O", 0.5349, 0.8908, 0.638], ["O", 0.6894, 0.6485, 0.5887], ["Zr", 0.3157, 0.0853, 0.6139], ["Al", 0.5143, 0.4463, 0.8254], ["O", 0.6344, 0.7329, 0.685], ["O", 0.0148, 0.9142, 0.3576], ["Al", 0.4286, 0.7819, 0.5911], ["Al", 0.3022, 0.3444, 0.3118], ["O", 0.4073, 0.2216, 0.6717], ["Zr", 0.5684, 0.7721, 0.84], ["O", 0.9163, 0.8795, 0.6955], ["O", 0.7516, 0.1281, 0.5836], ["O", 0.0292, 0.1885, 0.5482], ["O", 0.0777, 0.4361, 0.5512], ["O", 0.4873, 0.3826, 0.7556], ["O", 0.5976, 0.0996, 0.4529], ["O", 0.2213, 0.2211, 0.7423], ["Al", 0.951, 0.2585, 0.3817], ["O", 0.7222, 0.5558, 0.4015], ["O", 0.0297, 0.3626, 0.3296], ["Zr", 0.8547, 0.9597, 0.4398], ["O", 0.7911, 0.9294, 0.6101], ["Zr", 0.6948, 0.2323, 0.6232], ["Zr", 0.562, 0.4353, 0.4467], ["O", 0.7663, 0.8402, 0.5087], ["Zr", 0.3274, 0.7901, 0.3578], ["Al", 0.8173, 0.7424, 0.5446], ["O", 0.6519, 0.6686, 0.3151], ["O", 0.299, 0.4773, 0.2915], ["O", 0.7437, 0.4397, 0.617], ["O", 0.9626, 0.1197, 0.3844], ["Al", 0.8575, 0.5606, 0.4454], ["Al", 0.8671, 0.5018, 0.5514], ["Zr", 0.374, 0.3893, 0.6944], ["Zr", 0.1295, 0.5292, 0.4671], ["O", 0.1428, 0.6901, 0.403], ["Zr", 0.087, 0.8027, 0.8611], ["O", 0.9568, 0.6717, 0.3107], ["O", 0.2495, 0.0984, 0.5323], ["O", 0.8637, 0.3313, 0.6625], ["Zr", 0.2648, 0.509, 0.5809], ["O", 0.0247, 0.194, 0.6679], ["Zr", 0.0845, 0.0607, 0.7054], ["Al", 0.9925, 0.3151, 0.6893], ["Zr", 0.2968, 0.5023, 0.834], ["O", 0.4026, 0.1576, 0.307], ["O", 0.9845, 0.5993, 0.6014], ["Al", 0.3169, 0.4449, 0.4333], ["Zr", 0.0235, 0.4944, 0.8286], ["O", 0.8112, 0.5989, 0.5159], ["O", 0.5171, 0.4682, 0.6373], ["Zr", 0.4842, 0.1983, 0.7452], ["Al", 0.9227, 0.7552, 0.7299], ["O", 0.3651, 0.3465, 0.4703], ["O", 0.8083, 0.6023, 0.7131], ["O", 0.2455, 0.3118, 0.3822], ["O", 0.0459, 0.7264, 0.7034], ["Al", 0.6344, 0.4842, 0.5906], ["O", 0.8118, 0.0725, 0.4895], ["O", 0.5998, 0.1789, 0.8811], ["O", 0.4537, 0.7303, 0.3185], ["O", 0.7609, 0.792, 0.4012], ["O", 0.1983, 0.8445, 0.793], ["O", 0.2077, 0.6135, 0.7889], ["Al", 0.6786, 0.3279, 0.8536], ["O", 0.3069, 0.4783, 0.7531], ["Al", 0.6481, 0.0546, 0.3929], ["O", 0.9287, 0.4617, 0.7543], ["O", 0.012, 0.623, 0.8709], ["Al", 0.3128, 0.1854, 0.47], ["Zr", 0.1326, 0.7491, 0.5612], ["O", 0.2461, 0.7082, 0.5105], ["O", 0.2437, 0.0787, 0.4118], ["Zr", 0.9403, 0.9509, 0.8452], ["O", 0.7428, 0.9817, 0.7177], ["Al", 0.3883, 0.8308, 0.4769], ["O", 0.9037, 0.4833, 0.383], ["O", 0.6804, 0.9335, 0.3991], ["O", 0.3859, 0.5614, 0.6631], ["O", 0.7565, 0.8805, 0.8471], ["Zr", 0.558, 0.9505, 0.7143], ["O", 0.2539, 0.9012, 0.6031], ["O", 0.2735, 0.6759, 0.6165], ["O", 0.6687, 0.394, 0.2601], ["O", 0.9649, 0.0504, 0.7724], ["O", 0.948, 0.72, 0.4207], ["O", 0.1888, 0.1912, 0.2907], ["O", 0.275, 0.4962, 0.4974], ["O", 0.4943, 0.7934, 0.7683], ["Al", 0.2711, 0.216, 0.8113], ["Zr", 0.9041, 0.5332, 0.6808], ["O", 0.9772, 0.5517, 0.4923], ["O", 0.4324, 0.765, 0.4224], ["Al", 0.7698, 0.8724, 0.677], ["Al", 0.5843, 0.0622, 0.8388], ["Al", 0.7603, 0.3383, 0.3855], ["O", 0.584, 0.1269, 0.6875], ["O", 0.9651, 0.8202, 0.7985], ["O", 0.3377, 0.9123, 0.4337], ["O", 0.5797, 0.4022, 0.5267], ["O", 0.1424, 0.8588, 0.4959], ["Zr", 0.8473, 0.7181, 0.352], ["Zr", 0.2754, 0.6117, 0.7065], ["Al", 0.8076, 0.2909, 0.7777], ["O", 0.1767, 0.6258, 0.3116], ["O", 0.6635, 0.2944, 0.7759], ["Al", 0.1997, 0.8477, 0.7196], ["O", 0.9257, 0.1382, 0.8668], ["O", 0.9786, 0.8348, 0.5652], ["O", 0.7222, 0.113, 0.797], ["O", 0.5092, 0.9885, 0.351], ["O", 0.8405, 0.3572, 0.8474], ["O", 0.1185, 0.4687, 0.6781], ["Zr", 0.1329, 0.8618, 0.4104], ["O", 0.2118, 0.9919, 0.6999], ["H", 0.5293, 0.4922, 0.3124], ["H", 0.6372, 0.6826, 0.277], ["H", 0.7303, 0.3688, 0.2533], ["H", 0.4123, 0.6498, 0.298], ["H", 0.3075, 0.8482, 0.9225], ["H", 0.8644, 0.1413, 0.891], ["H", 0.999, 0.2243, 0.8661], ["H", 0.1667, 0.102, 0.8889]]}, "definitions": "The barrier for holes is the channel's valence edge less the insulator's, and that for electrons is the insulator's conduction edge less the channel's. By our own rule, the glass's valence edge passes over one filled level for every 20 anions, which in oxides usually puts it 0.2 to 0.7 eV under the highest, and with nitrogen can put it further. Its conduction edge passes over up to as many empty levels that are spread over fewer than ten atoms.", "run_times": ["r²SCAN and HSE06 on the channel in our DFT code, 2 runs (3 to 12 atoms): 17 to 235 s each on 16 vCPUs (AMD EPYC, Intel Xeon).", "melt, quench and vibrations of the glass with PET-MAD, 6 runs (110 atoms): 1,083 to 4,447 s each on 4 vCPUs (AMD EPYC, Intel Xeon).", "r²SCAN relaxation of the glass in our DFT code, 6 runs (110 atoms): 102 to 348 s each on 16 vCPUs (AMD EPYC, Intel Xeon).", "levels of the glass in our DFT code, once with HSE06 and twice with dielectric-dependent PBE0, 6 runs (110 atoms): 188 to 1,112 s each on 16 vCPUs (AMD EPYC, Intel Xeon).", "melt and quench of the film with PET-MAD, 16 runs (166 atoms): 1,392 to 5,990 s each on 4 vCPUs (AMD EPYC, Intel Xeon).", "relaxation of the sheet on the film with PET-MAD and D3, 16 runs (202 atoms): 452 to 1,607 s each on 4 vCPUs (AMD EPYC).", "r²SCAN+rVV10 relaxation of the stack in our DFT code, 16 runs (202 atoms): 108 to 509 s each on 16 vCPUs (AMD EPYC, Intel Xeon)."]}